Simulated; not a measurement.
{"property": "hyperfine couplings of a paramagnetic defect, as ESR and ENDOR would see them", "host": "orthorhombic Si₂N₂O", "formula": "Si2N2O", "defect": "Bi on a site of Si", "symbol": "Bi_Si", "charge": 0, "spin_S": "1/2", "method": "Every coupling is calculated by DFT, and not measured, in the plane-wave PAW program VASP 6.6.1 (a patched build), with the tensors as in Szász, Hornos, Marsman and Gali (Phys. Rev. B 88, 075202). Each is under its method's name: the screened hybrid HSE06; DD-PBE0, an unscreened hybrid with a share of 1/ε∞ = 0.311 of exact exchange (with ε∞ from r²SCAN in our DFT code); the meta-GGA r²SCAN; or the GGA PBEsol. With less exact exchange a trapped carrier tends to spread further. The cell has 160 sites, on r²SCAN's lattice from our DFT code, with the Γ point alone, a cutoff of 400 eV and the PAW files Bi_d, N, O and Si_GW. The starting structure and the spin came from an earlier search over sites, shapes and spins, in r²SCAN and HSE06 in our DFT code. HSE06 relaxed it at that spin, aiming at forces under 0.05 eV/Å. Each method was then made self-consistent at that one structure and spin, from HSE06's orbitals. The contact term includes VASP's perturbative term for the core's polarisation at N and O, which VASP finds with a GGA's potential in every method. It leaves out the frozen core's polarisation at Bi and Si. No quadrupole coupling is given for Bi, as the field gradient there depends too much on the PAW file or on spin–orbit coupling. The calculation is scalar-relativistic, with no spin–orbit coupling, and so has no g shift and no orbital term. It has no vibrations either. Nuclear spins, moments and abundances are from EasySpin's table, after Stone (IAEA INDC(NDS)-0658 and 0650).", "lab_check": "For nuclei other than transition-metal guests' own, the method passed its check against 73 measured couplings of 45 centres: HSE06's median error in a coupling's size was 7%, with 65 within 30%. DD-PBE0's was 7%, r²SCAN's 10% and PBEsol's 19%. HSE06's median error in 16 measured quadrupole couplings' sizes was 8%, and 58 of 71 centres had the point group of their source's model. Signs weren't checked, and many of the measured values were read from abstracts or from others' tables. Another 8 measured centres have no finished calculation.", "known_error": "In tests in HSE06 on a few centres, the largest coupling of the atom with the most spin changed by up to 7% in a cell twice as large (5 centres, in SiC, AlN, Si₃N₄ and HfO₂), by up to 3% with a higher cutoff and finer grids (9 centres), and by under 1% when relaxed further (10). In the first two of those tests, weaker couplings changed by up to 11% and 6%. All of those were at the Γ point. For five more centres in smaller cells of InGaZnO₄, In₂O₃ and ZnO, three of them at a mean-value point, the higher cutoff and finer grids changed none by over 4%. In narrower gaps the spin reaches further, and the errors are larger: for Se⁺ in Si, in PBEsol, 512 sites on a mesh changed the nearest Si's coupling by about 20%, and a weaker one by over a factor of two. Each PAW file was tested on a few small radicals or free ions, against all-electron X2C in PySCF in the same functional, with the coupling's operator by our own code. Each isotope below has VASP's error in a for the worst test with s-like spin, and for the worst with pure p or d spin, whose a comes from polarisation alone, where there was such a test. Those errors are percentages of the all-electron HSE06 value, and a positive one lies on the side away from zero. With p or d spin, much of r²SCAN's and PBEsol's difference from HSE06 in a is this error in the core's treatment, so b and the atoms' spins compare the functionals more fairly. The field gradients weren't tested in that way. Quadrupole couplings of B, Zn, Ga, Ge and In may be somewhat off. Searching 47 defects again, with three times the random moves, found a state that was over 0.1 eV lower at 5 of their 154 stable charges (3%), all in oxides.", "definitions": "Couplings are for H = S·A·I, with the state's whole spin S, and include the sign of the isotope's magnetic moment. The isotropic part a is the contact term. The axial part b is half of the dipolar principal value of largest size, so an axial tensor has a + 2b along its axis and a − b across it. At g = 2, 28.0 MHz splits a line by 1 mT. Vzz is the electric field gradient's principal value of largest size, and η is |Vxx − Vyy|/|Vzz|. In the methods other than HSE06, b and Vzz are from the principal values whose axes lie nearest to HSE06's. An atom's spin is the net spin, in electrons, of all the space that is nearer to it than to any other atom, so a vacancy's is shared among its neighbours. The parts by angular momentum are those within its PAW sphere, which misses much of a diffuse orbital and can take in some of a neighbour's. Places are in Å from the defect's middle. They and the axes are in the Cartesian frame of the primitive cell below. A small v is a vacancy.", "structure_in_HSE06": {"in_words": "One Bi lies 0.36 Å from a 4-fold site of Si, with 1 O at 2.10 Å and 3 N at 2.10 to 2.12 Å.", "atoms_as_element_x_y_z_spin": ["Bi 0.00 0.00 0.00 0.22", "N -1.48 1.18 0.90 0.09", "O 1.82 0.61 0.84 0.29", "N -0.85 -0.38 -1.89 0.23", "N -0.65 -1.81 0.88 0.07"]}, "spin_on_all_atoms_by_element": {"HSE06": {"Bi": 0.22, "N": 0.45, "O": 0.31, "Si": 0.02}, "DD-PBE0": {"Bi": 0.22, "N": 0.45, "O": 0.31, "Si": 0.01}, "r²SCAN": {"Bi": 0.22, "N": 0.46, "O": 0.3, "Si": 0.02}, "PBEsol": {"Bi": 0.21, "N": 0.47, "O": 0.29, "Si": 0.03}}, "isotopes": {"²⁰⁹Bi": {"I": "9/2", "γ/2π_MHz/T": 6.962, "Q_barn": -0.516, "natural_abundance_percent": 100.0, "tests_on_radicals": {"with s-like spin": {"all_electron_a_in_HSE06_MHz": 4787, "VASP's_error_percent": {"HSE06": 11, "r²SCAN": 16, "PBEsol": 15}}, "with pure p spin": {"all_electron_a_in_HSE06_MHz": -1416, "VASP's_error_percent": {"HSE06": 11, "r²SCAN": 11, "PBEsol": 9}}, "VASP's_error_in_b_in_HSE06_percent": 3}}, "¹⁷O": {"I": "5/2", "γ/2π_MHz/T": -5.774, "Q_barn": -0.0256, "natural_abundance_percent": 0.038, "tests_on_radicals": {"with s-like spin": {"all_electron_a_in_HSE06_MHz": -275, "VASP's_error_percent": {"HSE06": 3, "r²SCAN": 15, "PBEsol": 6}}, "with pure p spin": {"all_electron_a_in_HSE06_MHz": -58.8, "VASP's_error_percent": {"HSE06": 5, "r²SCAN": 69, "PBEsol": 19}}, "VASP's_error_in_b_in_HSE06_percent": 2}}, "¹⁴N": {"I": "1", "γ/2π_MHz/T": 3.078, "Q_barn": 0.02044, "natural_abundance_percent": 99.632, "tests_on_radicals": {"with s-like spin": {"all_electron_a_in_HSE06_MHz": 127, "VASP's_error_percent": {"HSE06": 2, "r²SCAN": 13, "PBEsol": 5}}, "with pure p spin": {"all_electron_a_in_HSE06_MHz": 26.2, "VASP's_error_percent": {"HSE06": 6, "r²SCAN": 67, "PBEsol": 22}}, "VASP's_error_in_b_in_HSE06_percent": 3}}, "²⁹Si": {"I": "1/2", "γ/2π_MHz/T": -8.465, "natural_abundance_percent": 4.6832, "tests_on_radicals": {"with s-like spin": {"all_electron_a_in_HSE06_MHz": -416, "VASP's_error_percent": {"HSE06": 1, "r²SCAN": -5, "PBEsol": 2}}, "with pure p spin": {"all_electron_a_in_HSE06_MHz": -145, "VASP's_error_percent": {"HSE06": 3, "r²SCAN": -15, "PBEsol": 8}}, "VASP's_error_in_b_in_HSE06_percent": -1}}}, "about_the_shells": "No symmetry was imposed on the runs. The approximate point group has those of the crystal's operations that keep the nearby atoms within 0.07 Å (0.2 Å in a flexible network, if its bonds match), and the main spins and their couplings within 15%, in HSE06 or on a mesh if one was run. Spins and tensors are averaged over it, since the supercell and its k-point often have less symmetry than the defect. Where they split like nuclei by more than that, the group found is too low. A shell is the nuclei of one element that lie about as far from the defect's middle and whose principal values match within about 5% of the largest, by symmetry or by chance. Its values are their mean, and its place, neighbours and axis are those of one of them. Only the defect's own atoms, those with the most spin and the most strongly coupled are given, and none that lies nearly as close to the defect's image in the next cell. The values are for one frozen structure, whose spin can be gathered on fewer atoms than ESR finds. A real centre that hops or tunnels between like distortions shows their average, and one on another of the host's sites may differ.", "approximate_point_group": "C1", "shells": [{"nucleus": "²⁰⁹Bi", "count": 1, "role": "the defect's own", "place_Å": "0.00 0.00 0.00", "from_the_nearest_atom_with_the_most_spin_Å": 2.1, "neighbours": "1 O at 2.10 Å and 3 N at 2.10 to 2.12 Å", "spin_on_each_atom": {"HSE06": 0.22, "DD-PBE0": 0.221, "r²SCAN": 0.216, "PBEsol": 0.21}, "spin_in_its_sphere_in_HSE06": {"s": 0.167, "p": -0.016, "d": 0.011}, "isotropic_a_MHz": {"HSE06": 19655, "DD-PBE0": 20135, "r²SCAN": 19183, "PBEsol": 17572}, "axial_b_MHz": {"HSE06": 78.4, "DD-PBE0": 84.7, "r²SCAN": 73.2, "PBEsol": 54.0}, "principal_values_in_HSE06_MHz": [19812, 19654, 19499]}, {"nucleus": "¹⁷O", "count": 1, "role": "the one with the most spin in HSE06", "place_Å": "1.82 0.61 0.84", "neighbours": "1 Si at 1.63 Å and 1 Bi at 2.10 Å", "spin_on_each_atom": {"HSE06": 0.294, "DD-PBE0": 0.298, "r²SCAN": 0.284, "PBEsol": 0.271}, "spin_in_its_sphere_in_HSE06": {"s": 0.012, "p": 0.266}, "isotropic_a_MHz": {"HSE06": -88.0, "DD-PBE0": -94.3, "r²SCAN": -97.6, "PBEsol": -65.5}, "core's_part_of_a_in_HSE06_MHz": 44.4, "axial_b_MHz": {"HSE06": -52.6, "DD-PBE0": -53.8, "r²SCAN": -50.5, "PBEsol": -46.3}, "principal_values_in_HSE06_MHz": [-193, -35.7, -35.2], "axis_of_b_in_HSE06": "0.79 0.36 0.50", "quadrupole_coupling_eQVzz/h_MHz": {"HSE06": 4.42, "DD-PBE0": 4.48, "r²SCAN": 4.12, "PBEsol": 3.93}, "η_in_HSE06": 0.92}, {"nucleus": "¹⁴N", "count": 1, "place_Å": "-0.85 -0.38 -1.89", "from_the_nearest_atom_with_the_most_spin_Å": 3.95, "neighbours": "2 Si at 1.68 Å and 1 Bi at 2.11 Å", "spin_on_each_atom": {"HSE06": 0.23, "DD-PBE0": 0.233, "r²SCAN": 0.23, "PBEsol": 0.215}, "spin_in_its_sphere_in_HSE06": {"s": 0.017, "p": 0.165}, "isotropic_a_MHz": {"HSE06": 43.2, "DD-PBE0": 45.1, "r²SCAN": 47.3, "PBEsol": 35.9}, "core's_part_of_a_in_HSE06_MHz": -12.0, "axial_b_MHz": {"HSE06": 12.5, "DD-PBE0": 12.8, "r²SCAN": 12.6, "PBEsol": 11.3}, "principal_values_in_HSE06_MHz": [68.2, 30.7, 30.5], "axis_of_b_in_HSE06": "0.56 0.27 0.79", "quadrupole_coupling_eQVzz/h_MHz": {"HSE06": -2.57, "DD-PBE0": -2.59, "r²SCAN": -2.43, "PBEsol": -2.35}, "η_in_HSE06": 0.73}, {"nucleus": "¹⁴N", "count": 1, "place_Å": "-0.65 -1.81 0.88", "from_the_nearest_atom_with_the_most_spin_Å": 3.46, "neighbours": "2 Si at 1.69 to 1.70 Å and 1 Bi at 2.12 Å", "spin_on_each_atom": {"HSE06": 0.066, "DD-PBE0": 0.066, "r²SCAN": 0.065, "PBEsol": 0.067}, "spin_in_its_sphere_in_HSE06": {"s": 0.008, "p": 0.047}, "isotropic_a_MHz": {"HSE06": 22.5, "DD-PBE0": 23.2, "r²SCAN": 22.6, "PBEsol": 20.2}, "core's_part_of_a_in_HSE06_MHz": -3.12, "axial_b_MHz": {"HSE06": 3.69, "DD-PBE0": 3.71, "r²SCAN": 3.62, "PBEsol": 3.49}, "principal_values_in_HSE06_MHz": [29.9, 18.9, 18.8], "axis_of_b_in_HSE06": "0.49 0.75 -0.45", "quadrupole_coupling_eQVzz/h_MHz": {"HSE06": -2.71, "DD-PBE0": -2.73, "r²SCAN": -2.58, "PBEsol": -2.52}, "η_in_HSE06": 0.53}, {"nucleus": "¹⁴N", "count": 1, "place_Å": "-1.48 1.18 0.90", "from_the_nearest_atom_with_the_most_spin_Å": 3.35, "neighbours": "2 Si at 1.70 to 1.71 Å and 1 Bi at 2.10 Å", "spin_on_each_atom": {"HSE06": 0.086, "DD-PBE0": 0.086, "r²SCAN": 0.086, "PBEsol": 0.087}, "spin_in_its_sphere_in_HSE06": {"s": 0.008, "p": 0.061}, "isotropic_a_MHz": {"HSE06": 19.6, "DD-PBE0": 20.3, "r²SCAN": 20.6, "PBEsol": 17.5}, "core's_part_of_a_in_HSE06_MHz": -4.4, "axial_b_MHz": {"HSE06": 4.89, "DD-PBE0": 4.93, "r²SCAN": 4.86, "PBEsol": 4.64}, "principal_values_in_HSE06_MHz": [29.4, 14.8, 14.7], "axis_of_b_in_HSE06": "0.87 -0.36 -0.34", "quadrupole_coupling_eQVzz/h_MHz": {"HSE06": -2.54, "DD-PBE0": -2.56, "r²SCAN": -2.42, "PBEsol": -2.35}, "η_in_HSE06": 0.62}, {"nucleus": "²⁹Si", "count": 1, "place_Å": "3.14 -0.09 0.18", "from_the_nearest_atom_with_the_most_spin_Å": 1.63, "neighbours": "1 O at 1.63 Å and 3 N at 1.72 to 1.73 Å", "spin_on_each_atom": {"HSE06": -0.004, "DD-PBE0": -0.004, "r²SCAN": -0.004, "PBEsol": -0.001}, "spin_in_its_sphere_in_HSE06": {"s": -0.002, "p": -0.002, "d": 0.001}, "isotropic_a_MHz": {"HSE06": 15.5, "DD-PBE0": 16.2, "r²SCAN": 15.1, "PBEsol": 13.0}, "axial_b_MHz": {"HSE06": -0.95, "DD-PBE0": -0.95, "r²SCAN": -0.87, "PBEsol": -0.91}, "principal_values_in_HSE06_MHz": [16.5, 16.4, 13.6], "axis_of_b_in_HSE06": "-0.63 0.30 0.71"}, {"nucleus": "²⁹Si", "count": 1, "place_Å": "-0.34 -1.88 -2.45", "from_the_nearest_atom_with_the_most_spin_Å": 4.67, "neighbours": "1 O at 1.63 Å and 3 N at 1.68 to 1.72 Å", "spin_on_each_atom": {"HSE06": 0.003, "DD-PBE0": 0.003, "r²SCAN": 0.002, "PBEsol": 0.004}, "spin_in_its_sphere_in_HSE06": {"s": -0.001, "p": -0.001, "d": 0.003}, "isotropic_a_MHz": {"HSE06": 9.28, "DD-PBE0": 9.94, "r²SCAN": 9.91, "PBEsol": 6.74}, "axial_b_MHz": {"HSE06": -0.66, "DD-PBE0": -0.66, "r²SCAN": -0.64, "PBEsol": -0.65}, "principal_values_in_HSE06_MHz": [10.2, 9.73, 7.96], "axis_of_b_in_HSE06": "0.77 -0.63 0.09"}, {"nucleus": "²⁹Si", "count": 1, "place_Å": "-1.69 0.96 -2.45", "from_the_nearest_atom_with_the_most_spin_Å": 4.83, "neighbours": "1 O at 1.61 Å and 3 N at 1.68 to 1.75 Å", "spin_on_each_atom": {"HSE06": 0.008, "DD-PBE0": 0.008, "r²SCAN": 0.008, "PBEsol": 0.009}, "spin_in_its_sphere_in_HSE06": {"s": -0.001, "p": 0.001, "d": 0.004}, "isotropic_a_MHz": {"HSE06": 7.04, "DD-PBE0": 7.75, "r²SCAN": 7.33, "PBEsol": 4.3}, "axial_b_MHz": {"HSE06": -1.31, "DD-PBE0": -1.32, "r²SCAN": -1.32, "PBEsol": -1.29}, "principal_values_in_HSE06_MHz": [8.58, 8.14, 4.42], "axis_of_b_in_HSE06": "0.08 0.96 0.27"}], "agreement_between_methods": {"about": "Each is against HSE06. The overlap is 1 − Σ|s − s′|/Σ(|s| + |s′|) over all atoms, and is 1 where their spins are the same. The counts and the mean are over the shells above that have a principal value of 5 MHz or more in HSE06, and the mean is of the changes' sizes, in the principal value whose axis lies nearest to that of HSE06's largest.", "DD-PBE0": {"overlap_of_the_atoms'_spins": 0.99, "shells_with_the_same_sign_of_a": "8 of 8", "same_strongest_shell": true, "mean_change_in_the_largest_principal_value_percent": 4}, "r²SCAN": {"overlap_of_the_atoms'_spins": 0.98, "shells_with_the_same_sign_of_a": "8 of 8", "same_strongest_shell": true, "mean_change_in_the_largest_principal_value_percent": 3}, "PBEsol": {"overlap_of_the_atoms'_spins": 0.95, "shells_with_the_same_sign_of_a": "8 of 8", "same_strongest_shell": true, "mean_change_in_the_largest_principal_value_percent": 17}}, "host_crystal": {"space_group": "Cmc2_1", "primitive_cell_Å": ["0.0000 0.0000 4.8559", "4.4423 2.7505 0.0000", "-4.4423 2.7505 0.0000"], "supercell_matrix": [[-2, 2, 1], [-2, -2, -1], [0, -2, 1]], "nearest_image_Å": 13.5}, "run_times": ["a rough start in PBEsol or PBEsol+U, an HSE06 relaxation, and the couplings in HSE06 and then in the three other methods, in VASP (160 atoms): 3,683 s on 16 vCPUs (Intel Xeon)."]}